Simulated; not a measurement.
{"formula": "Sc3MgNi8", "space_group": "R3m", "property": "electric field gradients and quadrupole couplings", "method": {"name": "r²SCAN", "program": "our DFT code", "known_error": "In our tests on 74 crystals, 83 quadrupole couplings of various elements lay typically 10% from the measured ones, and within 25% four times in five, though small ones can be far off."}, "notes": ["The gradients are for atoms at rest. Vzz is the tensor's principal value of largest size. A coupling is the size of eQVzz/h, for the isotope's tabulated quadrupole moment Q (Stone, IAEA, INDC(NDS)-0833, 2021). A site's number counts its element's sites in the structure's order.", "The gradient at Ni1, Ni2, Ni3 and Ni4 is less sure than the known error says. In our repeats of gradients over 0.3 × 10²¹ V/m² that passed our other checks, our DFT code's and VASP's sizes differed by over a quarter at 17 of 48 sites of Ni and 12 of 44 of Ir, against 4% of all others."], "caution": "Some of these results are doubtful; see the notes after them.", "structure": {"cell": {"a": 4.819, "c": 23.647}, "sites": [["Sc", "3a", 0, 0, 0], ["Sc", "3a", 0, 0, 0.1269], ["Sc", "3a", 0, 0, 0.5066], ["Mg", "3a", 0, 0, 0.6293], ["Ni", "3a", 0, 0, 0.3153], ["Ni", "3a", 0, 0, 0.8155], ["Ni", "9b", 0.1669, 0.8331, 0.3992], ["Ni", "9b", 0.1677, 0.8323, 0.8987]], "relaxed_in": "r²SCAN", "starting_structure": "a calculated one from the Alexandria database"}, "values": {"sites": {"Sc1": {"Vzz_1e21_V_per_m2": -0.12, "asymmetry": 0.0, "Vzz_axis": "along c (towards a neighbouring Sc)", "isotope": "45Sc", "quadrupole_coupling_size_MHz": 0.655, "highest_NQR_line_MHz": 0.14}, "Sc2": {"Vzz_1e21_V_per_m2": -0.1, "asymmetry": 0.0, "Vzz_axis": "along c (towards a neighbouring Sc)", "isotope": "45Sc", "quadrupole_coupling_size_MHz": 0.528, "highest_NQR_line_MHz": 0.113}, "Sc3": {"Vzz_1e21_V_per_m2": 0.34, "asymmetry": 0.0, "Vzz_axis": "along c (towards a neighbouring Mg)", "isotope": "45Sc", "quadrupole_coupling_size_MHz": 1.83, "highest_NQR_line_MHz": 0.391}, "Mg": {"Vzz_1e21_V_per_m2": 0.06, "asymmetry": 0.0, "isotope": "25Mg", "quadrupole_coupling_size_MHz": 0.3, "highest_NQR_line_MHz": 0.09}, "Ni1": {"Vzz_1e21_V_per_m2": -3.11, "asymmetry": 0.0, "isotope": "61Ni", "quadrupole_coupling_size_MHz": 12.2, "highest_NQR_line_MHz": 6.1}, "Ni2": {"Vzz_1e21_V_per_m2": -4.1, "asymmetry": 0.0, "isotope": "61Ni", "quadrupole_coupling_size_MHz": 16.0, "highest_NQR_line_MHz": 8.02}, "Ni3": {"Vzz_1e21_V_per_m2": -3.98, "asymmetry": 0.2, "isotope": "61Ni", "quadrupole_coupling_size_MHz": 15.6, "highest_NQR_line_MHz": 7.85}, "Ni4": {"Vzz_1e21_V_per_m2": -3.62, "asymmetry": 0.17, "isotope": "61Ni", "quadrupole_coupling_size_MHz": 14.2, "highest_NQR_line_MHz": 7.12}}}, "ground_state": {"method": "r²SCAN", "program": "our DFT code", "energy_above_hull_meV_per_atom": 1, "magnetic_order": "none"}, "notes_on_the_results": {"notes": ["At Mg, Ni1, Ni2, Ni3 and Ni4, a coarser mesh of k-points may change the gradient by up to a quarter, or by 0.04 × 10²¹ V/m² where it is small."]}, "run_times": {"this_property": ["Our DFT code, r²SCAN single point with electric field gradients (12 atoms, 1,323 k-points): 35 s on 16 vCPUs (AMD EPYC).", "Our DFT code, r²SCAN single point with electric field gradients (12 atoms, 500 k-points): 44 s on 4 vCPUs (AMD EPYC).", "Together these used 12 vCPU-minutes."]}}